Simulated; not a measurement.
{"formula": "K2PdBi2", "space_group": "Cmcm", "property": "band gap under pressure", "method": {"name": "r²SCAN+rVV10, from cells of slightly less and more volume with the shape and atoms relaxed, at 0 K", "program": "dft", "known_error": "In our tests of r²SCAN on nine mostly stiff crystals without moments, the gap's dE/d ln V was on average 1.0 eV from the measured one and its dE/dP 7 meV per GPa, though a soft crystal's error per GPa can be many times that."}, "notes": ["The slopes leave out spin–orbit coupling, which can change them.", "The remaining notes are on the crystal's structure and ground state.", "Without spin–orbit coupling, the gap in r²SCAN+rVV10 of a compound of Pb, Bi or Po can be far wider than the real one, as it is in PbTe and Bi₂Te₃."], "caution": "Some of these results are doubtful; see the notes after them.", "structure": {"cell": {"a": 7.07, "b": 14.648, "c": 6.439}, "sites": [["K", "4c", 0, 0.19, 0.25], ["K", "4c", 0, 0.5989, 0.25], ["Pd", "4a", 0, 0, 0], ["Bi", "8g", 0.2113, 0.8877, 0.25]], "relaxed_in": "r²SCAN+rVV10", "starting_structure": "a calculated one, made by putting other elements into a structure from the Materials Project or the Crystallography Open Database and relaxing it with the learned potential PET-OMat"}, "values": {"gap_slope_with_pressure_meV_per_GPa": -18.9, "gap_slope_with_log_volume_eV": 0.38, "least_direct_gap_slope_with_log_volume_eV": 0.91, "hydrostatic_bulk_modulus_GPa": 19.9}, "ground_state": {"method": "r²SCAN+rVV10", "program": "dft", "energy_above_hull_meV_per_atom": 0, "band_gap_eV": 0.47, "band_gap_with_spin_orbit_eV": 0.4, "magnetic_order": "none"}, "notes_on_the_results": {"notes": ["With 2% less and more volume (steps of 0.02 in ln V), and the shape and atoms relaxed, the pressure changes by +0.42 and −0.38 GPa, which is a bulk modulus of 19.9 GPa. Each 1% of volume changes a by 0.45%, b by 0.28% and c by 0.27%.", "The r²SCAN+rVV10 gap changes by −9 meV when squeezed and by +6 meV when stretched, so dE/d ln V is 0.38 eV and dE/dP is −18.9 meV per GPa.", "The least direct gap changes by −19 meV when squeezed and by +17 meV when stretched, so its dE/d ln V is 0.91 eV and its dE/dP is −45.5 meV per GPa.", "A slope of under 1 eV in the volume is within the method's error, so even its sign is unsure."]}, "run_times": {"this_property": ["r²SCAN+rVV10 relaxation in a fixed cell, 8 runs (10 atoms, 120 k-points): from 4 s (1 step) to 23 s (4 steps) on 16 vCPUs, summing to 80 s.", "r²SCAN+rVV10 single point with band energies, 3 runs (10 atoms, 90 k-points): from 5 s (bands at 55 k-points) to 5 s (bands at 33 k-points) on 16 vCPUs (AMD EPYC), summing to 15 s.", "Together these used 25 vCPU-minutes."]}}